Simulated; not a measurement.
{"series": "Wet etching by HF, with 3 further water molecules: Ga(OH)₂(H₂O) bound to an element of group V", "what_changes": "the group that leaves", "about": "These values are gathered from the members' own records, and the series may have further members that aren't given here. A pair of members is compared in the methods that have both. The methods disagree on it if two put it in opposite orders, each by more than any stated margin, and it's otherwise too close to tell if one is within that margin. Signs are counted likewise. A percentage is null where the mean size is within the margin. Agreement between methods doesn't show that they're right.", "quantities": [{"quantity": "the free-energy barrier at 25 °C, in kJ/mol, as the largest rise from the separate reactants, their complex or an intermediate", "methods_and_checks": ["Each cluster is a free molecule, whose name gives the bond that breaks after a dash, or as atoms 1 and 2 of its SMILES, and one step's rate isn't a film's etch rate. The functionals' values are def2-TZVPD single points by PySCF 2.15.1, in SMD water unless another continuum is named, on B3LYP-D4's structures, which a learned potential proposed, and with B3LYP-D4's vibrations. Any CCSD(T) is Psi4 1.11's DLPNO, with MP2's correction to the basis limit and ωB97M-V's solvation. The separate reactants are the cluster alone, and the etchant with its waters, each at 1 mol/L but for water, which is pure. Every method's barrier is along the path whose top is the lowest found by ωB97M-V, though it may start from a minimum beside that path, and every method's highest free energy is on that same path, which needn't be the lowest by the other methods. These calculations missed their check against measurements. ωB97M-V's barriers are 13 kJ/mol (17%) off on average for molecules in water, and order 49 of 53 clearly different pairs rightly, but its differences are about as far off as the measured ones are large. Against films' etch rates it's 27 kJ/mol (30%) off for Si, Ge and their compounds, and 44 (54%) too low for metals' oxides. It orders only 24 of 35 clear pairs of films rightly, and wrongly makes nitride faster than silica in dilute HF, and Ge slower than Si in H₂O₂.", "A metal starts with at most four neighbours here, fewer than it has in many solids, and so may react far more easily than its film. Its levels include its uptake of water, which is taken to be fast, so they aren't like for like with a nonmetal's. It can take up only the case's own few waters, which it shares with any second metal, so it may still have too few."], "members": [{"member": "Ga(OH)₂(H₂O)–NH₂", "note": "Binding first. The cluster's form has NH₃(Ga) and OH(Ga) in place of the named form's NH₂(Ga) and OH₂(Ga), since none was found that is clearly lower by ωB97M-V.", "ωB97M-V": 41.3, "PBE0-D3(BJ)": 44.5, "r²SCAN-D4": 38.3, "LC-ωPBE-D3(BJ)": 45.0, "ωB97M-V in C-PCM": 40.1}, {"member": "Ga(OH)₂(H₂O)–PH₂", "note": "Direct.", "ωB97M-V": 75.3, "r²SCAN-D4": 63.1, "LC-ωPBE-D3(BJ)": 60.4, "CCSD(T)": 75.0}, {"member": "Ga(OH)₂(H₂O)–AsH₂", "note": "Binding first.", "ωB97M-V": 80.5, "PBE0-D3(BJ)": 70.8, "r²SCAN-D4": 67.6, "LC-ωPBE-D3(BJ)": 66.5, "CCSD(T)": 86.6, "ωB97M-V in C-PCM": 93.5}, {"member": "Ga(OH)₂(H₂O)–SbH₂", "note": "Binding first.", "ωB97M-V": 106.1, "PBE0-D3(BJ)": 106.8, "r²SCAN-D4": 104.3, "ωB97M-V in C-PCM": 114.1}]}, {"quantity": "the path's highest free energy above the separate reactants at 25 °C, in kJ/mol", "methods_and_checks": ["Each cluster is a free molecule, whose name gives the bond that breaks after a dash, or as atoms 1 and 2 of its SMILES, and one step's rate isn't a film's etch rate. The functionals' values are def2-TZVPD single points by PySCF 2.15.1, in SMD water unless another continuum is named, on B3LYP-D4's structures, which a learned potential proposed, and with B3LYP-D4's vibrations. Any CCSD(T) is Psi4 1.11's DLPNO, with MP2's correction to the basis limit and ωB97M-V's solvation. The separate reactants are the cluster alone, and the etchant with its waters, each at 1 mol/L but for water, which is pure. Every method's barrier is along the path whose top is the lowest found by ωB97M-V, though it may start from a minimum beside that path, and every method's highest free energy is on that same path, which needn't be the lowest by the other methods. These calculations missed their check against measurements. ωB97M-V's barriers are 13 kJ/mol (17%) off on average for molecules in water, and order 49 of 53 clearly different pairs rightly, but its differences are about as far off as the measured ones are large. Against films' etch rates it's 27 kJ/mol (30%) off for Si, Ge and their compounds, and 44 (54%) too low for metals' oxides. It orders only 24 of 35 clear pairs of films rightly, and wrongly makes nitride faster than silica in dilute HF, and Ge slower than Si in H₂O₂.", "A metal starts with at most four neighbours here, fewer than it has in many solids, and so may react far more easily than its film. Its levels include its uptake of water, which is taken to be fast, so they aren't like for like with a nonmetal's. It can take up only the case's own few waters, which it shares with any second metal, so it may still have too few."], "members": [{"member": "Ga(OH)₂(H₂O)–NH₂", "ωB97M-V": 31.9, "PBE0-D3(BJ)": 31.7, "r²SCAN-D4": 25.7, "LC-ωPBE-D3(BJ)": 39.0, "ωB97M-V in C-PCM": 21.2}, {"member": "Ga(OH)₂(H₂O)–PH₂", "ωB97M-V": 43.5, "r²SCAN-D4": 24.6, "LC-ωPBE-D3(BJ)": 28.3, "CCSD(T)": 48.4}, {"member": "Ga(OH)₂(H₂O)–AsH₂", "ωB97M-V": 53.2, "PBE0-D3(BJ)": 37.9, "r²SCAN-D4": 33.6, "LC-ωPBE-D3(BJ)": 38.9, "CCSD(T)": 65.1, "ωB97M-V in C-PCM": 55.0}, {"member": "Ga(OH)₂(H₂O)–SbH₂", "ωB97M-V": 76.8, "PBE0-D3(BJ)": 72.2, "r²SCAN-D4": 68.5, "ωB97M-V in C-PCM": 73.5}]}, {"quantity": "the free energy of the whole reaction with the neutral reagent, between separate molecules with no explicit water at 25 °C, in kJ/mol", "methods_and_checks": ["Each cluster is a free molecule, whose name gives the bond that breaks after a dash, or as atoms 1 and 2 of its SMILES, and one step's rate isn't a film's etch rate. The functionals' values are def2-TZVPD single points by PySCF 2.15.1, in SMD water unless another continuum is named, on B3LYP-D4's structures, which a learned potential proposed, and with B3LYP-D4's vibrations. Any CCSD(T) is Psi4 1.11's DLPNO, with MP2's correction to the basis limit and ωB97M-V's solvation. The separate reactants are the cluster alone, and the etchant with its waters, each at 1 mol/L but for water, which is pure.", "Against eight measured equilibria, ωB97M-V's net reactions are 28 kJ/mol (109%) too favourable for the four in which HF replaces a borate's OH, and 6 (47%) off on average for the rest.", "Against the NBS tables (Wagman et al., J. Phys. Chem. Ref. Data 11, Suppl. 2, 1982), ωB97M-V in SMD hydrates a lone HF 14 kJ/mol (43%) too weakly, and a water 4 kJ/mol (16%) too strongly, which by itself makes the side with HF too high."], "members": [{"member": "Ga(OH)₂(H₂O)–NH₂", "note": "The form of [NH2][Ga]([OH])([OH])<-[OH2] that is used has NH₃(Ga) and OH(Ga) in place of the named form's NH₂(Ga) and OH₂(Ga), since none was found that is clearly lower by ωB97M-V.", "ωB97M-V": -1.8, "PBE0-D3(BJ)": 3.0, "r²SCAN-D4": -1.8, "LC-ωPBE-D3(BJ)": 3.2, "CCSD(T)": 2.6, "ωB97M-V in C-PCM": -1.0}, {"member": "Ga(OH)₂(H₂O)–PH₂", "ωB97M-V": -60.4, "PBE0-D3(BJ)": -49.2, "r²SCAN-D4": -60.1, "LC-ωPBE-D3(BJ)": -59.2, "CCSD(T)": -55.8, "ωB97M-V in C-PCM": -59.9}, {"member": "Ga(OH)₂(H₂O)–AsH₂", "ωB97M-V": -44.9, "PBE0-D3(BJ)": -34.4, "r²SCAN-D4": -46.0, "LC-ωPBE-D3(BJ)": -45.8, "CCSD(T)": -40.4, "ωB97M-V in C-PCM": -43.2}, {"member": "Ga(OH)₂(H₂O)–SbH₂", "ωB97M-V": -41.0, "PBE0-D3(BJ)": -29.3, "r²SCAN-D4": -42.1, "LC-ωPBE-D3(BJ)": -42.5, "CCSD(T)": -35.7, "ωB97M-V in C-PCM": -39.2}], "agreement": {"margin": 4.0, "all methods": {"on_each_member's_sign": {"agree": 3, "disagree": 0, "too_close_to_tell": 1}, "on_each_pair's_order": {"agree": 5, "disagree": 0, "too_close_to_tell": 1}}, "PBE0-D3(BJ) against ωB97M-V": {"on_each_member's_sign": {"agree": 3, "disagree": 0, "too_close_to_tell": 1}, "on_each_pair's_order": {"agree": 5, "disagree": 0, "too_close_to_tell": 1}, "mean_difference": 9.55, "mean_absolute_difference_as_percent_of_the_mean_size": 25.8, "mean_absolute_difference_in_changes_between_members_as_percent_of_their_mean_size": 11.9}, "r²SCAN-D4 against ωB97M-V": {"on_each_member's_sign": {"agree": 3, "disagree": 0, "too_close_to_tell": 1}, "on_each_pair's_order": {"agree": 5, "disagree": 0, "too_close_to_tell": 1}, "mean_difference": -0.475, "mean_absolute_difference_as_percent_of_the_mean_size": 1.7, "mean_absolute_difference_in_changes_between_members_as_percent_of_their_mean_size": 2.9}, "LC-ωPBE-D3(BJ) against ωB97M-V": {"on_each_member's_sign": {"agree": 3, "disagree": 0, "too_close_to_tell": 1}, "on_each_pair's_order": {"agree": 5, "disagree": 0, "too_close_to_tell": 1}, "mean_difference": 0.95, "mean_absolute_difference_as_percent_of_the_mean_size": 5.8, "mean_absolute_difference_in_changes_between_members_as_percent_of_their_mean_size": 12.0}, "CCSD(T) against ωB97M-V": {"on_each_member's_sign": {"agree": 3, "disagree": 0, "too_close_to_tell": 1}, "on_each_pair's_order": {"agree": 5, "disagree": 0, "too_close_to_tell": 1}, "mean_difference": 4.7, "mean_absolute_difference_as_percent_of_the_mean_size": 12.7, "mean_absolute_difference_in_changes_between_members_as_percent_of_their_mean_size": 1.6}, "ωB97M-V in C-PCM against ωB97M-V": {"on_each_member's_sign": {"agree": 3, "disagree": 0, "too_close_to_tell": 1}, "on_each_pair's_order": {"agree": 5, "disagree": 0, "too_close_to_tell": 1}, "mean_difference": 1.2, "mean_absolute_difference_as_percent_of_the_mean_size": 3.2, "mean_absolute_difference_in_changes_between_members_as_percent_of_their_mean_size": 2.7}}}]}